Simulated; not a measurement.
{"formula": "Ba2AcNpS6", "space_group": "P2_1/c", "property": "Mössbauer parameters", "of": {"nucleus": "237Np"}, "method": {"name": "r²SCAN+rVV10", "program": "dft", "known_error": "In our tests its isomer shifts missed 6 measured ones by 6 mm/s on average, of a range of 92."}, "notes": ["The parameters are for atoms at rest. They are calculated with harder PAW data than usual. Velocities are for the γ ray of 59.54 keV. The coupling is eQVzz, for the ground level's tabulated quadrupole moment Q of +3886 mb (Stone, IAEA, INDC(NDS)-0833, 2021).", "The isomer shift is against NpAl₂, from the density at the nucleus by a straight line that is fitted to the measured shifts of 6 sites. So few sites, of which only one is in a metal, make the known error itself unsure. The one of Np(VI) was missed by 16 mm/s when it was left out of the fit. We haven't compared this nucleus's calculated couplings with measured ones.", "Spin–orbit coupling is left out, which can move the gradients at and beside Np. In our tests it moved some heavy elements' by next to nothing, and Bi's in Bi₂Se₃ by over half.", "The gradients are those of the magnetic state, whose order, uneven filling of the orbitals or slight distortion can give a site a gradient or an asymmetry that the structure's symmetry forbids.", "The remaining notes are on the crystal's structure and ground state.", "A partly filled 5f shell has several states in r²SCAN, and a calculation can end in one that is up to 0.1 eV per atom above the lowest, with another gap and another ranking of the magnetic orders.", "The ground state's moments on neptunium are the spins alone, without the orbital moments that spin–orbit coupling brings. The real moments on neptunium, and their order, may be quite different, or they may vanish.", "r²SCAN puts the filled 5f levels of neptunium too high and the empty ones too low, so the real gap may be much wider than r²SCAN's.", "r²SCAN+rVV10 can choose the wrong magnetic order, or give one to a crystal that really has none."], "values": {"sites": {"Np": {"isomer_shift_mm_per_s": -22, "quadrupole_coupling_mm_per_s": null}}}, "structure": {"cell": {"a": 7.317, "b": 7.682, "c": 12.732, "beta": 124.46}, "sites": [["Ba", "4e", 0.2724, 0.0694, 0.7507], ["Ac", "2a", 0, 0, 0], ["Np", "2d", 0.5, 0, 0.5], ["S", "4e", 0.1576, 0.0359, 0.2664], ["S", "4e", 0.2637, 0.6832, 0.0528], ["S", "4e", 0.3789, 0.2142, 0.0592]], "relaxed_in": "r²SCAN+rVV10", "starting_structure": "a calculated one from the Alexandria database"}, "ground_state": {"method": "r²SCAN+rVV10", "program": "dft", "energy_above_hull_meV_per_atom": 101, "magnetic_order": "antiferromagnetic"}, "notes_on_the_results": {"notes": ["At Np the calculation gives a quadrupole coupling eQVzz of +12.17 mm/s, from Vzz = +6.22 at 51° to its shortest bond (to S) and η = 0.71, with Vzz in 10²¹ V/m².", "No quadrupole coupling is given as a value, since the f shell may be partly filled, and this calculation can't be relied on for which of its orbitals are filled.", "No hyperfine field is given, since at Np it usually comes mostly from the 5f electrons' orbital moment, which needs spin–orbit coupling."]}, "run_times": {"this_property": ["r²SCAN+rVV10 single point with electric field gradients (40 atoms, 36 k-points, spin-polarised, 800 eV cutoff): 5.9 min on 32 vCPUs (Intel Xeon)."]}}